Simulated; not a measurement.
{"formula": "FeAu5", "space_group": "P-62m", "property": "magnetic ground state among collinear orders", "method": {"name": "r²SCAN", "program": "dft", "known_error": "On metals of V to Ni other than oxides and halides in our tests, it told rightly whether a magnet has a net moment or is an antiferromagnet in 82 of 96, made strong magnets' net moments 14% too large on average, and gave moments to 13 of 22 that have no magnetic order. Its competing phases and elements may have used any of our builds. Put on one zero, their energies agreed within 0.13 meV per atom in nine of ten, but about one magnetic run in fifty ended in another state."}, "notes": ["The moments are spins alone, and a site's is that within a sphere whose radius is about 0.4 of its atom's shortest bond.", "A label such as Au1 counts that element's sites, in the structure's order.", "The values with spin–orbit coupling rest on a further run, with no atom moved and the spins started along c. All the others leave it out.", "Moments that are too large can reverse the polarisation's sign, as they do in iron.", "r²SCAN puts the magnetic metals Cr, Fe and Co too low in energy beside many of their compounds, so one that has been made can seem unstable, most of all where that element is among its competing phases.", "In our tests r²SCAN made most magnetic metals' net moments too large, a few by over half. A weak moment can be several times too large, and even a large one may not be real."], "caution": "Some of these results are doubtful; see the notes after them.", "structure": {"cell": {"a": 4.927, "c": 4.816}, "sites": [["Fe", "1a", 0, 0, 0], ["Au", "2c", "1/3", "2/3", 0], ["Au", "3g", 0.326, 0, 0.5]], "relaxed_in": "r²SCAN", "starting_structure": "a calculated one from the Alexandria database"}, "values": {"magnetic_order": "ferromagnetic", "kind_of_order_is_decided_in_this_method": false, "net_moment_μB_per_formula_unit": 3.33, "magnetisation_T": 0.38, "site_moments_μB": {"Fe": 3.39, "Au1": 0.03}, "spin_polarisation_at_fermi_level_percent": -26, "with_spin_orbit": {"sizes_of_spin_moments_μB": {"Fe": 3.41}, "net_spin_moment_μB_per_formula_unit": 3.48}, "without_it_on_the_same_k_points": {"sizes_of_spin_moments_μB": {"Fe": 3.41}, "net_spin_moment_μB_per_formula_unit": 3.48}, "list_of_orders": [{"order": "parallel spins", "energy_meV_per_magnetic_atom": 0}, {"order": "spins opposed in all of the Fe–Fe pairs at 4.82 Å and none at 4.93 Å", "energy_meV_per_magnetic_atom": 4.0}, {"order": "spins opposed in none of the Fe–Fe pairs at 4.82 Å and 1/3 at 4.93 Å", "energy_meV_per_magnetic_atom": 18.7}, {"order": "spins opposed in all of the Fe–Fe pairs at 4.82 Å and 2/3 at 4.93 Å", "energy_meV_per_magnetic_atom": 53}]}, "ground_state": {"method": "r²SCAN", "program": "dft", "energy_above_hull_meV_per_atom": 64}, "notes_on_the_results": {"notes": ["By their coarse meshes of k-points, the list's energies can be several meV off.", "The polarisation is averaged over about 0.1 eV, and is negative since it favours the minority spin.", "The magnetic order is undecided, since the lowest states are too close to rank with confidence. One of them has opposed spins and no net moment, and the values are for another.", "This is the lowest state found from six collinear starts. The list's distances and energies, per Fe, are from rougher runs with fewer k-points, on the structure relaxed from parallel spins. With the two compared states relaxed and with the full k-points, the best other state lies 3.9 meV per Fe higher. The list leaves out further states, from +54 up."]}}